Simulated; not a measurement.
{"formula": "CuSnF6", "space_group": "C2/c", "property": "refractive index and optical absorption", "method": {"name": "r²SCAN by independent particles, moved to HSE06's gap, without excitons, local fields, phonons or spin–orbit coupling", "program": "dft", "known_error": "We have no test on magnets, and in our tests on 54 other crystals with direct gaps over 1.2 eV, it missed the refractive index measured below the gap by 3% on average."}, "notes": ["The onsets share the error of HSE06's gap. In our tests on 44 magnetic insulators of 3d metals, HSE06 missed the measured gap, mostly an edge of absorption, by 0.7 eV on average, and was usually too wide.", "Coordinates of k are in the reciprocal axes of the conventional cell.", "The remaining notes are on the crystal's structure and ground state.", "r²SCAN can choose the wrong magnetic order, or give one to a crystal that really has none."], "caution": "Some of these results are doubtful; see the notes after them.", "values": {"refractive_index_at_long_wavelengths": 1.48, "electronic_permittivity": 2.19, "refractive_index_at_589_nm": 1.49, "refractive_index_at_589_nm_by_polarisation": {"at 3° from a": 1.47, "along b": 1.49, "nearly perpendicular to the ab plane": 1.5}, "birefringence_at_long_wavelengths": 0.027, "birefringence_at_589_nm": 0.029, "abbe_number": 66, "onset_of_direct_absorption_at_1_per_μm_eV": 4.58, "onset_above_band_gap_eV": 0.17, "onset_of_direct_absorption_at_10_per_μm_eV": 4.66, "direct_absorption_at_589_nm_per_μm": 0, "efficiency_of_an_ideal_solar_cell_0.5_μm_thick_by_direct_absorption_percent": 0.0}, "structure": {"cell": {"a": 5.052, "b": 8.542, "c": 9.515, "beta": 94.5}, "sites": [["Cu", "4e", 0, 0.3278, 0.25], ["Sn", "4a", 0, 0, 0], ["F", "8f", 0.1371, 0.1676, 0.3775], ["F", "8f", 0.1607, 0.1538, 0.8835], ["F", "8f", 0.166, 0.4864, 0.3732]], "relaxed_in": "r²SCAN", "starting_structure": "a calculated one from the Alexandria database"}, "ground_state": {"method": "r²SCAN", "program": "dft", "energy_above_hull_meV_per_atom": 7, "magnetic_order": "ferromagnetic", "kind_of_order_is_decided_in_this_method": false}, "notes_on_the_results": {"notes": ["Every transition is moved up by 3.41 eV, which makes the least direct gap 4.54 eV, as in HSE06. The band gap in HSE06 is 4.41 eV, and without phonons nothing is absorbed between the two.", "The transition across r²SCAN's least direct gap, at a point near k = (0, 0.58, 0), is forbidden or nearly so: its Kane energy 2|p|²/m is under 0.01 eV. No transition at that point up to 3.0 eV higher has a mean Kane energy of 1 eV.", "Some polarisation reaches 1 per μm at 4.55 eV, and at 4.64 eV all of them do, a spread of 0.09 eV. The first polarisation lies at 21° from a and the last at 42° from a, 63° apart.", "Up to 12 eV, the mean ε₂, smoothed by 0.1 eV, has peaks of 0.59 at 4.7 eV, 0.97 at 8.2 eV, 1.2 at 9.4 eV and 0.99 at 10.6 eV.", "The shift exceeds the gap that it corrects, so the strength of the absorption near the edge is uncertain. Where that absorption is strong, the index is uncertain too, even at long wavelengths. In a magnet one shift for all transitions is crude, and those within an ion's own shell, which colour many such crystals, are missing.", "The remaining notes are on the crystal's structure and ground state.", "The crystal's relaxation began in space group P-31c with 16 atoms in the primitive cell, and didn't keep that symmetry.", "The crystal lies 7 meV per atom above another structure of this formula, a measured one (COD 8103869) in space group P-1.", "The magnetic order is undecided, since the lowest states are too close to rank with confidence.", "The gap depends on the order: in r²SCAN and on the same k-points, another state, with opposed spins and no net moment, has a gap that is 0.18 eV wider.", "Without a U, the gap in r²SCAN of a compound with moments on an open d shell can be several times too narrow."]}, "run_times": {"this_property": ["HSE06 single point with band energies (16 atoms, 32 k-points, bands at 4 k-points, spin-polarised): 34 s on 16 vCPUs (AMD EPYC).", "r²SCAN single point with independent-particle optics (16 atoms, 192 k-points, 48-point k-mesh for the optics, 122 bands, k·p interpolation between the k-points, spin-polarised): 37 s on 16 vCPUs (AMD EPYC).", "r²SCAN single point with independent-particle optics (16 atoms, 192 k-points, 1 k-point for the optics, 21 empty bands, spin-polarised): 29 s on 16 vCPUs (AMD EPYC).", "Together these used 27 vCPU-minutes."]}}